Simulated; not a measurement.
{"formula": "HgZn2S3", "space_group": "Fdd2", "property": "Seebeck coefficient against doping and temperature", "of": {"carriers": "electrons"}, "method": {"name": "Boltzmann equation at a constant relaxation time, on HSE06's bands with spin–orbit coupling, as our own script fitted them to its levels and r²SCAN's", "program": "The DFT code and BoltzTraP2 26.3.1", "known_error": "In our only tests with gaps over 1 eV in r²SCAN, on three oxides and TiCoSb, whose gaps reach 2.2 eV, it fell short of all 14 measured coefficients, typically by a third. Our checks add no k-points between the lines that a note describes, so a value can occasionally be off by several times what they show, above all where many bands cross near an edge, as in a supercell."}, "notes": ["Each mass is that of one parabolic band with as many electrons and the same conductivity or Seebeck coefficient.", "The values without an axis are for grains of all orientations side by side.", "While one sign of carrier conducts, the coefficient depends on how the relaxation time changes with energy, and not on its length. The second set of values has scattering in proportion to the density of states, which in doped crystals missed measurements by more, nearly always falling short, and sometimes had the wrong sign.", "The highest power factor is sought among the dopings of 10¹⁷ to 10²¹ per cm³ that give the coefficient the carriers' own sign, and leave the Fermi level within 0.5 eV of the gap.", "Doping only moves the Fermi level in the static crystal's bands, which is crude at 10²¹ per cm³. Phonon drag and polarons are left out, and whether the crystal can be so doped or so heated isn't calculated.", "The remaining notes are on the crystal's structure and ground state.", "The gap in r²SCAN is typically 20 to 30% too narrow, by our tests."], "structure": {"cell": {"a": 7.88, "b": 23.652, "c": 11.056}, "sites": [["Hg", "16b", 0.0033, 0.1707, 0], ["Zn", "8a", 0, 0, 0.4993], ["Zn", "8a", 0, 0, 0.9994], ["Zn", "16b", 0.0003, 0.165, 0.4996], ["S", "16b", 0.0012, 0.2584, 0.1338], ["S", "16b", 0.0161, 0.4207, 0.6224], ["S", "16b", 0.0174, 0.0824, 0.617]], "relaxed_in": "r²SCAN", "starting_structure": "a calculated one from the Alexandria database"}, "values": {"net_doping_per_cm3": [1e+18, 1e+19, 1e+20, 1e+21], "seebeck_coefficient_microvolt_per_K": {"300 K": [-271, -105, -28, null], "600 K": [-362, -177, -56, null], "900 K": [-417, -227, -82, null]}, "seebeck_coefficient_with_scattering_by_density_of_states_microvolt_per_K": {"300 K": [-224, null, -9, null], "600 K": [-308, -128, -20, null], "900 K": [-359, -171, -34, null]}, "seebeck_coefficient_by_axis_microvolt_per_K": {"a": {"300 K": [-271, -105, -28, null], "600 K": [-362, -177, -56, null], "900 K": [-418, -228, -83, null]}, "b": {"300 K": [-271, -105, -28, null], "600 K": [-361, -176, -55, null], "900 K": [-417, -226, -81, null]}, "c": {"300 K": [-271, -105, -28, null], "600 K": [-361, -177, -55, null], "900 K": [-417, -227, -82, null]}}, "conductivity_over_relaxation_time_1e18_per_ohm_m_s": {"300 K": [0.15, 1.5, 11, null], "600 K": [0.14, 1.4, 11, null], "900 K": [0.13, 1.3, 11, null]}, "conductivity_over_relaxation_time_by_axis_1e18_per_ohm_m_s": {"a": {"300 K": [0.16, 1.5, 12, null], "600 K": [0.15, 1.4, 11, null], "900 K": [0.14, 1.4, 11, null]}, "b": {"300 K": [0.15, 1.4, 11, null], "600 K": [0.14, 1.4, 11, null], "900 K": [0.13, 1.3, 10, null]}, "c": {"300 K": [0.15, 1.4, 11, null], "600 K": [0.14, 1.3, 11, null], "900 K": [0.13, 1.3, 10, null]}}, "fermi_level_above_the_conduction_band_bottom_eV": {"300 K": [-0.01, 0.09, 0.37, null], "600 K": [-0.08, 0.06, 0.37, null], "900 K": [-0.18, 0.02, 0.35, null]}, "conductivity_mass_in_electron_masses": {"300 K": [0.18, 0.19, 0.25, null], "600 K": [0.2, 0.2, 0.26, null], "900 K": [0.21, 0.22, 0.27, null]}, "seebeck_mass_in_electron_masses": {"300 K": [0.17, 0.18, 0.2, null], "600 K": [0.18, 0.18, 0.2, null], "900 K": [0.18, 0.19, 0.21, null]}, "highest_power_factor_over_relaxation_time_1e10_W_per_m_K2_s": {"300 K": 1.7, "600 K": 4.5, "900 K": 8.1}, "doping_at_that_power_factor_per_cm3": {"300 K": 6e+18, "600 K": 2e+19, "900 K": 4e+19}, "seebeck_coefficient_at_that_power_factor_microvolt_per_K": {"300 K": -135, "600 K": -138, "900 K": -137}, "gap_of_these_bands_eV": 2.09}, "ground_state": {"method": "r²SCAN", "program": "dft", "energy_above_hull_meV_per_atom": 21, "magnetic_order": "none"}, "notes_on_the_results": {"notes": ["The bands are r²SCAN's, corrected by a fit to HSE06's own levels at 34 k-points. Near the edges the fit misses a point that is left out of it by about 4 meV, on average.", "The bands have a gap of 2.09 eV, against a gap of 1.45 eV in r²SCAN with spin–orbit coupling.", "Within 0.3 eV of their bottom, the conduction bands have minima at Γ (one valley).", "The sums count the calculated bands' states within 1.2 eV of the band edges, with BoltzTraP2's limit on the Fermi function's argument (fd._FD_XMAX) set to 60. For the second set, our script finds the mean squared velocity at each energy in bins of 0.005 meV, on up to eight randomly shifted k-meshes.", "BoltzTraP2 interpolated the bands from 909 k-points that symmetry leaves distinct, and misses further points near the edges by about 1 meV. The crystal's lattice planes lie up to 11.8 Å apart, so each k-point near a band edge was put on a line of 16 across the zone, at right angles to those planes. As a check, the sums were repeated with lines of half as many, and with a Fourier series that is smoother from one line to the next, each time with other random shifts. That changes the given tables of Seebeck coefficients and conductivities by 5% or less, with a coefficient's size taken as at least 86 μV/K and at most 500. Any that it changes by over 5%, or doesn't give, is null, as is an axis's coefficient wherever its conductivity is. So is any mass or power factor that rests on one, or itself changes by over 10%, or whose best doping isn't settled.", "A Seebeck coefficient is also null where the Fermi level would lie over 0.5 eV beyond the gap, which wasn't calculated."]}, "run_times": {"this_property": ["r²SCAN+SOC single point with band energies, 7 runs (24 atoms, 25 k-points): from 28 s (bands at 4 k-points) to 2.7 min (bands at 65 k-points) on 16 vCPUs (AMD EPYC), summing to 9.2 min.", "Gaussian-process model of a hybrid's correction to the bands, 3 runs: 1 to 2 s each on 4 vCPUs (AMD EPYC), summing to 4 s.", "HSE06+SOC single point with band energies, 5 runs (24 atoms, 9 k-points, bands at 6 k-points, light settings): 3.1 to 3.4 min each on 32 vCPUs (AMD EPYC), summing to 16 min.", "r²SCAN+SOC single point with band energies, 11 runs (24 atoms, 25 k-points): from 1.8 min to 12 min (both of those: bands at 62 k-points) on 16 vCPUs (Intel Xeon), summing to 52 min.", "BoltzTraP2, band interpolation and Boltzmann transport, 3 runs (24 atoms, 26 bands): from 34 s (510 irreducible k-points) to 49 s (909 irreducible k-points) on 4 vCPUs (AMD EPYC), summing to 2.0 min.", "BoltzTraP2, band interpolation and search for valleys (24 atoms, 26 bands, 236 irreducible k-points): 10 s on 4 vCPUs (AMD EPYC).", "Together these used 25 vCPU-hours."]}}